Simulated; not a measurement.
{"series": "infrared bands: dissociative adsorption, as the crystal changes (reaction: PH₃(g) → PH₂* + H*; face: (110); cover of the other sites: H; site: two bonded surface atoms)", "what_changes": "the crystal", "about": "These values are gathered from the members' own records, and the series may have further members that aren't given here. A pair of members is compared in the methods that have both. The methods disagree on it if two put it in opposite orders, each by more than any stated margin, and it's otherwise too close to tell if one is within that margin. Signs are counted likewise. A percentage is null where the mean size is within the margin. Agreement between methods doesn't show that they're right.", "quantities": [{"quantity": "the harmonic wavenumber of the mean M–H stretch of MH₂, after the step, in cm⁻¹", "methods_and_checks": ["Plane-wave PAW DFT on slabs in VASP 6.6.1, with each method's force constants at its own minimum, for the atoms around the named group alone. In the quantity's name, M stands for an added group's central atom, A for one of the face's own atoms other than C, N, O or a chalcogen, and Hal for a halogen. A mean is over r²SCAN+rVV10's modes of that motion, by our code's assignment, whatever their phase or intensity, so neither it nor a highest mode need be where a member's band peaks. The other methods' modes are matched to those. Anharmonicity, which these values lack, lowers a stretch of H by about 4%, or more if it's hydrogen-bonded. Against 31 measured bands of groups on semiconductors, r²SCAN+rVV10's wavenumbers (with anharmonicity for stretches of H, and otherwise harmonic) are a median 0.6% off, or 12 cm⁻¹, with 12 too high. 30 are within 6%, and the worst is 7% off. Of 23 differences of 20 cm⁻¹ or more between like bands, 23 have the right sign, and their median error is 30%. That passed our marks, which were a median of 2.5%, nine in ten within 6%, four signs in five, and differences to 50%."], "members": [{"member": "Ge, at two bonded surface atoms (bare Ge and bare Ge)", "note": "Here it's the mean P–H stretch of PH₂ on Ge.", "r²SCAN+rVV10": 2381.0, "rev-vdW-DF2": 2295.0, "PBEsol": 2266.0}, {"member": "Si, at two bonded surface atoms (bare Si and bare Si)", "note": "Here it's the mean P–H stretch of PH₂ on Si.", "r²SCAN+rVV10": 2392.0, "rev-vdW-DF2": 2302.0, "PBEsol": 2285.0}], "agreement": {"margin": 10.0, "all methods": {"on_each_member's_sign": {"agree": 2, "disagree": 0}, "on_each_pair's_order": {"agree": 0, "disagree": 0, "too_close_to_tell": 1}}, "rev-vdW-DF2 against r²SCAN+rVV10": {"on_each_member's_sign": {"agree": 2, "disagree": 0}, "on_each_pair's_order": {"agree": 0, "disagree": 0, "too_close_to_tell": 1}, "mean_difference": -88.0, "mean_absolute_difference_as_percent_of_the_mean_size": 3.7, "mean_absolute_difference_in_changes_between_members_as_percent_of_their_mean_size": 36.4}, "PBEsol against r²SCAN+rVV10": {"on_each_member's_sign": {"agree": 2, "disagree": 0}, "on_each_pair's_order": {"agree": 1, "disagree": 0}, "mean_difference": -111.0, "mean_absolute_difference_as_percent_of_the_mean_size": 4.7, "mean_absolute_difference_in_changes_between_members_as_percent_of_their_mean_size": 72.7}}}, {"quantity": "the harmonic wavenumber of the mean scissor of MH₂, after the step, in cm⁻¹", "methods_and_checks": ["Plane-wave PAW DFT on slabs in VASP 6.6.1, with each method's force constants at its own minimum, for the atoms around the named group alone. In the quantity's name, M stands for an added group's central atom, A for one of the face's own atoms other than C, N, O or a chalcogen, and Hal for a halogen. A mean is over r²SCAN+rVV10's modes of that motion, by our code's assignment, whatever their phase or intensity, so neither it nor a highest mode need be where a member's band peaks. The other methods' modes are matched to those. Anharmonicity, which these values lack, lowers a stretch of H by about 4%, or more if it's hydrogen-bonded. Against 31 measured bands of groups on semiconductors, r²SCAN+rVV10's wavenumbers (with anharmonicity for stretches of H, and otherwise harmonic) are a median 0.6% off, or 12 cm⁻¹, with 12 too high. 30 are within 6%, and the worst is 7% off. Of 23 differences of 20 cm⁻¹ or more between like bands, 23 have the right sign, and their median error is 30%. That passed our marks, which were a median of 2.5%, nine in ten within 6%, four signs in five, and differences to 50%."], "members": [{"member": "Ge, at two bonded surface atoms (bare Ge and bare Ge)", "note": "Here it's the mean scissor of PH₂ on Ge.", "r²SCAN+rVV10": 1075.0, "rev-vdW-DF2": 1044.0, "PBEsol": 1022.0}, {"member": "Si, at two bonded surface atoms (bare Si and bare Si)", "note": "Here it's the mean scissor of PH₂ on Si.", "r²SCAN+rVV10": 1073.0, "rev-vdW-DF2": 1045.0, "PBEsol": 1017.0}], "agreement": {"margin": 10.0, "all methods": {"on_each_member's_sign": {"agree": 2, "disagree": 0}, "on_each_pair's_order": {"agree": 0, "disagree": 0, "too_close_to_tell": 1}}, "rev-vdW-DF2 against r²SCAN+rVV10": {"on_each_member's_sign": {"agree": 2, "disagree": 0}, "on_each_pair's_order": {"agree": 0, "disagree": 0, "too_close_to_tell": 1}, "mean_difference": -29.5, "mean_absolute_difference_as_percent_of_the_mean_size": 2.7, "mean_absolute_difference_in_changes_between_members_as_percent_of_their_mean_size": null}, "PBEsol against r²SCAN+rVV10": {"on_each_member's_sign": {"agree": 2, "disagree": 0}, "on_each_pair's_order": {"agree": 0, "disagree": 0, "too_close_to_tell": 1}, "mean_difference": -54.5, "mean_absolute_difference_as_percent_of_the_mean_size": 5.1, "mean_absolute_difference_in_changes_between_members_as_percent_of_their_mean_size": null}}}, {"quantity": "the harmonic wavenumber of the highest heavy-atom stretch of MH₂, after the step, in cm⁻¹", "methods_and_checks": ["Plane-wave PAW DFT on slabs in VASP 6.6.1, with each method's force constants at its own minimum, for the atoms around the named group alone. In the quantity's name, M stands for an added group's central atom, A for one of the face's own atoms other than C, N, O or a chalcogen, and Hal for a halogen. A mean is over r²SCAN+rVV10's modes of that motion, by our code's assignment, whatever their phase or intensity, so neither it nor a highest mode need be where a member's band peaks. The other methods' modes are matched to those. Anharmonicity, which these values lack, lowers a stretch of H by about 4%, or more if it's hydrogen-bonded. Against 31 measured bands of groups on semiconductors, r²SCAN+rVV10's wavenumbers (with anharmonicity for stretches of H, and otherwise harmonic) are a median 0.6% off, or 12 cm⁻¹, with 12 too high. 30 are within 6%, and the worst is 7% off. Of 23 differences of 20 cm⁻¹ or more between like bands, 23 have the right sign, and their median error is 30%. That passed our marks, which were a median of 2.5%, nine in ten within 6%, four signs in five, and differences to 50%."], "members": [{"member": "Ge, at two bonded surface atoms (bare Ge and bare Ge)", "note": "Here it's the highest heavy-atom stretch of PH₂ on Ge.", "r²SCAN+rVV10": 338.0, "rev-vdW-DF2": 321.0, "PBEsol": 331.0}, {"member": "Si, at two bonded surface atoms (bare Si and bare Si)", "note": "Here it's the highest heavy-atom stretch of PH₂ on Si.", "r²SCAN+rVV10": 455.0, "rev-vdW-DF2": 437.0, "PBEsol": 451.0}], "agreement": {"margin": 10.0, "all methods": {"on_each_member's_sign": {"agree": 2, "disagree": 0}, "on_each_pair's_order": {"agree": 1, "disagree": 0}}, "rev-vdW-DF2 against r²SCAN+rVV10": {"on_each_member's_sign": {"agree": 2, "disagree": 0}, "on_each_pair's_order": {"agree": 1, "disagree": 0}, "mean_difference": -17.5, "mean_absolute_difference_as_percent_of_the_mean_size": 4.4, "mean_absolute_difference_in_changes_between_members_as_percent_of_their_mean_size": 0.9}, "PBEsol against r²SCAN+rVV10": {"on_each_member's_sign": {"agree": 2, "disagree": 0}, "on_each_pair's_order": {"agree": 1, "disagree": 0}, "mean_difference": -5.5, "mean_absolute_difference_as_percent_of_the_mean_size": 1.4, "mean_absolute_difference_in_changes_between_members_as_percent_of_their_mean_size": 2.6}}}]}